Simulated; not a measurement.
{"formula": "TmPdAs", "space_group": "Pnma", "property": "plasma frequency and Fermi velocity", "method": {"name": "r²SCAN", "program": "Our DFT code and BoltzTraP2 26.3.1", "known_error": "In our tests on 28 metals, its plasma frequencies missed the measured ones by 13% in the median and were mostly too high, most of all in the magnets Fe and FeSn, at 1.7 and 2.6 times the measured."}, "notes": ["The remaining notes are on the crystal's structure and ground state.", "Tm is calculated as trivalent, with its 4f electrons held in the core, so their moment and levels are left out. Its PAW file is pslibrary's, regenerated with an added f projector that was set by agreement with VASP."], "caution": "Some of these results are doubtful; see the notes after them.", "structure": {"cell": {"a": 6.972, "b": 4.054, "c": 7.869}, "sites": [["Tm", "4c", 0.035, 0.25, 0.1924], ["Pd", "4c", 0.1399, 0.25, 0.5634], ["As", "4c", 0.2426, 0.25, 0.8791]], "relaxed_in": "r²SCAN", "starting_structure": "a calculated one from the Materials Project"}, "values": {"plasma_frequency_eV": null, "rms_fermi_velocity_1e5_m_per_s": null, "resistivity_times_mean_free_path_1e-16_ohm_m2": null}, "ground_state": {"method": "r²SCAN", "program": "our DFT code", "energy_above_hull_meV_per_atom": 8, "magnetic_order_without_4f_moments": "none"}, "notes_on_the_results": {"notes": ["BoltzTraP2 interpolated the bands from 15555 irreducible k-points. The sums over the Fermi surface are at 300 K, without spin–orbit coupling. The plasma frequency is Drude's, unscreened. All electrons are taken to have one mean free path λ, which isn't calculated. Correlations that make electrons heavier are left out. The figures below failed a check, so they are only a guide, and aren't given as values.", "The plasma frequency is 0.63 eV along b, 0.34 along c and 0.23 along a, with a root mean square of 0.43. The root-mean-square velocity is 3.75 × 10⁵ m/s. On their own k-mesh, these sums have 0.009 states per eV and atom at the Fermi level.", "The resistivity times λ is 557 × 10⁻¹⁶ Ω m² along b, 1600 along c and 3300 along a, with a harmonic mean of 1100. A product of over 999 isn't given as a value, since it is only rough, and the k-mesh's noise can make it far too low.", "With under 0.02 states per eV and atom at the Fermi level the sums are unsure, since the k-meshes may miss or misjudge such small pockets of carriers. The valence and conduction bands overlap by next to nothing, if at all, so the number of carriers depends strongly on the temperature.", "The remaining notes are on the crystal's structure and ground state.", "Learned potentials relaxed some other structures of this formula and put them higher, and DFT didn't calculate them, so one may still be lower.", "The ground state's bands, in r²SCAN, touch or overlap only slightly, and that functional can close a real gap."]}, "run_times": {"this_property": ["Our DFT code, r²SCAN single point with band energies, 31 runs (12 atoms, 224 k-points): from 15 s (bands at 69 k-points) to 70 s (bands at 1,242 k-points) on 16 vCPUs (AMD EPYC), summing to 21 min.", "BoltzTraP2, band interpolation and Boltzmann transport, 5 runs (12 atoms, 3 bands): from 2 s (168 irreducible k-points) to 44 s (2,810 irreducible k-points) on 4 vCPUs (AMD EPYC), summing to 58 s.", "BoltzTraP2, band interpolation and Boltzmann transport, 2 runs (12 atoms, 3 bands): 2.9 min (7,452 irreducible k-points) and 15 min (15,555 irreducible k-points) on 32 vCPUs (Intel Xeon).", "Together these used 15 vCPU-hours."]}}